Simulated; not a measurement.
{"formula": "WMoO6", "space_group": "Amm2", "property": "point defect", "of": {"defect": "Nb on Mo's site"}, "method": {"name": "r²SCAN supercell at one k-point, searched from several starting structures in PBEsol, relaxed in VASP, given its energies by single points in our DFT code, corrected for its size, and set against HSE06's band edges", "program": "VASP 6.6.1 for the supercells' structures, with our DFT code for their energies, our DFT code for the band edges and the permittivity, and pydefect 0.10.1 for the correction", "known_error": "Twenty-four acceptors' levels were 0.26 eV from measured ones on average, and mostly too deep; formation energies were 0.5 eV off for Schottky and Frenkel pairs, nearly all in halides, and a like calculation of neutral oxygen vacancies was 0.8 eV off. All those tests but the oxygen vacancies' had VASP's energies for the supercells, and not our DFT code's. The cells weren't relaxed again in our DFT code, which would usually change the energies only slightly."}, "notes": ["Charges from +3 to −1 were calculated, in a supercell of 64 atoms whose images lie 10.7 Å apart. There, at one mean-value k-point, away from Γ, VASP relaxed 16 defect structures with PBEsol, and then, with r²SCAN, the best at each charge that the defect held. A relaxation stops, often at its first step in the second functional, once it is predicted to gain under 4 meV more in the first or 8 meV in the second, and that gain is counted. One that runs out of steps may have up to 50 meV left. The size correction (after Kumagai and Oba) uses a static permittivity of 9 to 176 by axis.", "Where Nb has a partly filled d or f shell, its levels are less sure, since r²SCAN misplaces such a shell.", "Its structure at a charge of +1 isn't described here, and may differ by bonds that are broken or made. Only the nearest neighbours are listed, so longer bonds may be left out. In such a compound of Mo and W, HSE06's gap may be too wide as well as too narrow, and the levels' depths err with it. The edges' error also passes into the formation energies of charged states, and of those with a shallow or localised carrier.", "The remaining notes are on the crystal's structure and ground state.", "The gap in r²SCAN is typically 20 to 30% too narrow, by our tests."], "caution": "Some of these results are doubtful; see the notes after them.", "values": {"host_band_gap_eV": 2.73, "stable_charges": null, "transition_levels": [{"charges": "+2/+1", "above_valence_band_eV": null, "below_conduction_band_eV": null}, {"charges": "+1/-1", "above_valence_band_eV": null, "below_conduction_band_eV": null}], "formation_energy_with_fermi_level_at_valence_band_top_eV": {"+2": -0.54, "+1": null, "-1": 2.66}, "formation_energy_with_fermi_level_in_mid_gap_eV": 1.29, "growth_for_these_energies": {"favours_the_defect": "most", "chemical_potentials_from_elements_at_0_K_eV": {"Nb": -7.4, "Mo": -4.98}, "in_equilibrium_with": ["the phases into which the crystal would decompose, in its place", "O₂ gas at 1000 K and 1 bar", "solid WO₃ from the Materials Project", "solid Nb₁₂MoO₃₃ (structure by analogy)"]}, "unpaired_electrons": {"+2": 1, "+1": 0, "-1": 0}}, "structure": {"cell": {"a": 7.364, "b": 5.512, "c": 5.559}, "sites": [["W", "2a", 0, 0, 0], ["Mo", "2b", 0.5, 0, 0.1482], ["O", "4c", 0.2509, 0, 0.0693], ["O", "4d", 0, 0.2455, 0.7965], ["O", "4e", 0.5, 0.2443, 0.3425]], "relaxed_in": "r²SCAN", "starting_structure": "a calculated one from the Materials Project"}, "ground_state": {"method": "r²SCAN", "program": "our DFT code", "energy_above_hull_meV_per_atom": 7, "magnetic_order": "none"}, "notes_on_the_results": {"notes": ["Aligned by the mean electrostatic potential, HSE06's valence-band top lies 0.66 eV below r²SCAN's, and its conduction-band bottom 0.28 eV above r²SCAN's, whose gap is 1.79 eV with the supercell's settings. These values leave out spin–orbit coupling, which narrows the ground state's gap by 0.07 eV. Unless it is said below, a deep level stays put while those edges move, so its depth changes by that edge's shift.", "The formation energies and levels are from single points in our DFT code with r²SCAN, at the same k-point, on the structures that VASP relaxed: the perfect cell's and the defect's at charges of +3, +2, +1, 0 and −1, and also as the trapped hole distorts it. The elements' energies are our DFT code's too, as the chemical potentials are. The structures, the spins, the orbitals that decide which states count and the relaxation that follows a capture are VASP's. So are r²SCAN's own gap and band edges above.", "At a charge of −1, it has 4 O at 1.82 to 1.96 Å, where Mo had 4 O at 1.73 to 1.89 Å. At a charge of +2, with one unpaired electron and 88% of the atoms' spin on two O, it has 6 O at 1.86 to 2.19 Å, where Mo had 4 O at 1.73 to 1.89 Å, and lies 0.6 Å off the site, and one O atom has moved 1.3 Å off its site.", "These energies put the crystal 7 meV per atom above its competing phases of other formulas, which is within the functional's error, so it is taken as level with them, which narrows the chemical potentials' range or fixes them.", "The following capture's numbers are only for information, and aren't settled, since one of its two states is never stable. At a charge of 0 the defect can capture an electron from the conduction-band bottom, which frees 2.14 eV. The atoms then move, by 1.7 amu^½ Å in mass-weighted distance, and give 0.84 eV to phonons, so the emission peaks at 1.30 eV. Of that relaxation, 0.33 eV is the correction for the cell's size, mostly for the ions' polarisation beyond it. The motion and its forces are only those within the cell. By the forces that set off that motion, the phonons' mean energy is 70 meV, and so the Huang–Rhys factor is 12. That makes the band 0.57 eV wide at half its height in the cold, and 0.61 eV at 300 K. The two states' parabolas cross 0.51 eV up, which is the classical barrier to capture without light. Any error in HSE06's gap passes into these energies. This capture is at the level (0/−1), 0.59 eV above the valence-band top and 2.14 eV below the conduction-band bottom. That isn't among the levels above, since the state at a charge of 0 misses being stable by 0.48 eV where it comes nearest. In that state the hole traps itself. 51% of its orbital is on one O, with 32% in all on four more O nearby. The first O's bond to Nb, of 1.82 Å, lengthens by 0.12 Å, and its bond to Mo, of 2.05 Å, lengthens by 0.04 Å.", "These further numbers aren't settled. A state at a charge of +3 isn't counted, since this method can't put a further, loosely held hole on the same footing as the trapped first one. If it is counted, then by r²SCAN's own states, at +3, +2, +1, 0 and −1, without the trapped one, (+3/+2) lies 0.03 eV above the valence-band top.", "The closed shell at a charge of +1 came out unstable beside a stable open one, from whose structure it wasn't started. So a lower form or spin of it may have been missed, and its energy and levels aren't settled.", "These numbers aren't settled, and are only for information. The charges that came out stable are +2 and −1. With the Fermi level at the valence-band top, the formation energy came out at 1.02 eV at a charge of +1. Counted from the valence-band top, the runs put the level (+2/−1) at 1.07 eV.", "With the Fermi level at the valence-band top, the formation energy is 2.07 eV at a charge of 0. By these runs that charge is never stable.", "O₂ is taken as no richer than at 1000 K and 1 bar, and all else is at 0 K. With the Fermi level less than 0.27 eV above the valence-band top, or less than 0.07 eV below the conduction-band bottom, its energy is below zero, so it would form until it had pushed the Fermi level back.", "Another form of this crystal is 4 meV per atom lower, so this one may be unstable to a distortion that this supercell can't hold."]}, "run_times": {"this_property": ["Our DFT code, r²SCAN single point, 8 runs: from 5 s (8 atoms, 72 k-points) to 50 s (64 atoms, 1 k-point, spin-polarised) on 4 vCPUs, summing to 4.0 min.", "Our DFT code, HSE06 single point with band energies (8 atoms, 72 k-points, bands at 2 k-points): 24 s on 16 vCPUs (AMD EPYC).", "Our DFT code, r²SCAN single point with band energies, 2 runs (8 atoms, 200 k-points): 11 s (bands at 4 k-points) and 14 s (bands at 18 k-points) on 4 vCPUs.", "Our DFT code, r²SCAN DFPT Γ-point phonons, permittivity and Born charges with their ground state (8 atoms, 128 k-points, further k-points of its own for the field's response): 18 s on 16 vCPUs (AMD EPYC).", "Our DFT code, r²SCAN DFPT Γ-point phonons with their ground state (8 atoms, 512 k-points): 22 s on 16 vCPUs (AMD EPYC).", "pydefect, finite-size charge corrections, 26 runs: 3 to 5 s each on 4 vCPUs, summing to 98 s.", "Its runs, timed or not, include those on the perfect crystal, and any on an element, but not those behind its hull of competing phases."]}}